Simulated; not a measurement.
{"film": "amorphous InGaZnO₄", "defect": "one N in place of an O", "series": "N atoms in place of O in amorphous InGaZnO₄, from site to site", "method": "Plane-wave PAW DFT in our DFT code, at the one k-point (¼, ¼, ¼) and at the film's own fixed lattice. r²SCAN found the structures, with the middle of a smooth cutoff at 330 eV in the searches and then at 540 eV. HSE06, DD-PBE0 and HISS are single points at those structures, at 510 eV. DD-PBE0 has 1/ε∞ = 0.276 of exact exchange, by the film's calculated ε∞, and HISS is a double range-separated hybrid. An even number of electrons was relaxed without spin, and then tested for a lower magnetic state in r²SCAN, but not in the hybrids. \"HSE06, relaxed\" is no single point, but has each structure converged again in HSE06. At each charge DFT relaxed starting structures about the site. Where a first round of those gave a form of the wanted sort, with an even number of electrons, a learned potential proposed more. The lowest form of that sort was taken, which needn't be the lowest in the cell. Where hops were searched, it then settled, step by step, into any lower minimum that it reaches with its charge kept, either over less than 0.2 eV or, if that minimum is no hop away, by a way no higher than its lowest hop. The film wasn't annealed about it. At −1 it's the ion N³⁻ at the chosen O's site, or within 2.5 Å of it. At 0 that N has one hole, and at +1 it's bonded to a neighbouring O, wherever the two then lie. A lone N with two holes, or one that is bonded to several O, wasn't searched. A single hole counts as trapped if two atoms have at least 0.45 of its spin in r²SCAN, by Hirshfeld's moments. r²SCAN tends to spread a hole, and to distort the film too little about it. It may find none where a hybrid would, and the hybrids' single points may bind one too weakly. That, or a missed form, would make the correlation energy U too low. A formation energy has the Fermi level at the same method's conduction edge, counts N from ½N₂ and O from ½O₂ at rest, and has Kumagai and Oba's correction for a charge's images. A level (q/q′) is the Fermi level at which those charges' lowest forms tie. Unless they say otherwise, levels are counted from the same method's conduction edge in the perfect cell, with its atoms at rest, so a positive one is in the band. The valence edge is that cell's highest filled level, and a level under it means that the holes would rather be in the band. Two charges' forms may lie at different places, and what is calculated from both then includes the energy of that move. The edges are from a 2×2×2 mesh through Γ. Electrons that spread over more than a quarter of the atoms are the band's, and give no value. Atoms' charges and spins, lengths and harmonic wavenumbers are r²SCAN's, the last with all but the defect's own atoms held. A free energy adds the ideal gases, those atoms' modes and an O₂'s spin states, less the chosen O's three modes for each O of the film that those atoms include or replace, and no other change in the film's vibrations or edges. To see whether the glass itself had relaxed, each of r²SCAN's forms was undone and relaxed, which can miss a gain. A form one hop away wasn't, and may include one. It's the end of a hop that was recorded, and others may end lower. In, Ga and Zn count as bonded to O, F or N within 2.65, 2.35 and 2.5 Å, and to Cl within 0.35 more. Two anions are bonded within 2.1 Å, or 2.3 with Cl. A metal's count of O leaves out an added O₂. Its bond to O is broken or made if it passes that length by 0.15 Å on both sides. Coordinates are in Å from the middle of the defect's anions, or from the O that has most of a lone hole, as are a form's distances to the chosen site and to other forms. The film's change leaves out any atom that is added or taken out, with its bonds.", "film's_making": "The film is modelled by 8 cubic, periodic and stoichiometric cells of 168 atoms, with no surface and no hydrogen of their own. A learned potential cooled each from a melt, at 10 K/ps from 1,900 to 700 K, at no pressure. r²SCAN relaxed the cells to zero pressure, though a cube keeps a shear stress of about 1 GPa, and aged them: it put a vacancy (neutral, and +2) or a proton at each O, or a hydride beside each metal atom, relaxed, undid that and relaxed again, and kept any form that was over 0.04 eV lower with no O–O or metal–metal bond. A wider search can still find lower ones. A sputtered or ALD film isn't made so, and its structure may differ.", "known_errors": "At 30 sites of ten such defects in three compositions, r²SCAN's search was repeated with up to twice the starts and other random shakes. Of their 55 forms, 51 kept their energy within 0.05 eV. The other four differed by 0.3 to 0.5 eV (20 to 35% of r²SCAN's mean gap), two each way, so a search can miss a lower form. In cells four times as large, relaxed again in r²SCAN at the lower cutoff and with no new search, 55 formation energies moved by 0.13 eV, and 39 levels by 0.12 (root mean squares; both about 9% of that gap). Those of charged added O, of two holes and of two trapped electrons moved by up to 0.5. At the same structures, 16 r²SCAN levels differed in VASP by 0.04 eV, and 47 formation energies by 0.08 (root mean squares; 3 and 6% of that gap). From each method's conduction edge, 27 two-electron levels of added O, and of N, F or Cl in an O's place, lay on average 0.60 eV higher in r²SCAN than in the RPA with G₀W₀'s edge, and 0.42 higher in HSE06 (20 and 14% of G₀W₀'s gap). DD-PBE0's and HISS's differed from the RPA's by 2 and 4% of it (root mean squares).", "lab_check": "No energy or level of this defect in an amorphous film was compared with a measurement, so those and their trends with composition are unchecked. In crystals, the enthalpies of making Zn₃N₂, GaN and InN from their metals' oxides and N₂, with O₂ given off, were compared with measured ones, at 298 K and with r²SCAN's harmonic modes. HSE06's were 8% too low (0.39 eV for each N; a root mean square), which misses our bar of 0.2 eV, DD-PBE0's 8%, r²SCAN's 6% and HISS's 3%. HSE06's changes between metals were off by 22% of the measured changes, within our bar of 50%. In crystalline ZnO, the (0/−1) level's depth under the conduction edge was compared with a measured optical threshold. HSE06's was 45% too shallow (0.95 eV), which misses our bar of 0.3 eV, r²SCAN's 72%, DD-PBE0's 30% and HISS's 27%, though a threshold can overstate a level's depth. There HSE06 puts most of the neutral form's hole on N, as is observed. The level's change between oxides is unchecked. HSE06's gap of amorphous InGaZnO₄ is 21% under measured ones, and DD-PBE0's and HISS's are 8 to 9% over.", "cell": {"atoms": "In24 Ga24 Zn24 O96", "side_Å": 12.92, "film's_density_g/cm³": 5.84}, "site": "cell 3, site 145 (Ga2Zn), an O that was chosen at random, apart from its cell's others", "that_O_in_the_perfect_film": {"its_metals_(and_how_many_O_each_has)": "Ga at 1.85 Å (5 O), Ga at 1.86 Å (4 O), Zn at 2.11 Å (5 O)", "Bader_charge_e": -1.3, "electron's_potential_energy_over_the_mean_at_O_eV": 0.3, "atoms_within_3.5_Å_of_it_xyz": "O 0.00 0.00 0.00; Ga -0.89 -1.54 0.51; Ga 1.25 0.63 1.21; Zn -0.90 1.91 -0.11; O 0.93 2.44 0.87; O -1.68 1.67 1.68; O 0.70 -2.52 1.33; O 0.51 0.31 2.91; O -2.83 -1.20 -0.26; O -1.82 -1.34 2.17; O -0.90 -3.04 -0.66; O -2.12 1.88 -1.67; O 3.08 0.59 1.01; O 2.69 0.32 -1.93; Zn 0.25 -2.43 -2.29; Ga -1.40 0.27 3.05; O -1.62 -1.32 -2.67; O 2.00 -2.43 -1.31"}, "cell's_gap_eV": {"r²SCAN": 1.26, "HSE06": 2.38, "DD-PBE0": 3.33, "HISS": 3.27, "HSE06, relaxed": 2.4}, "calculated_static_permittivity_in_the_correction": 13.1, "charges": [{"charge": "+1", "starting_structures": "42, of which 1 shared their charge with a band, or had no bond to hold it", "it_is": "N bonded to an O", "bonds": ["O–N at 1.542 Å"], "its_anions": [{"atom": "O", "its_metals_(and_how_many_O_each_has)": "Ga at 1.87 Å (4 O)", "Bader_charge_e": -0.86}, {"atom": "N", "its_metals_(and_how_many_O_each_has)": "Ga at 1.89 Å (3 O), Ga at 1.92 Å (3 O), Zn at 2.06 Å (3 O)", "Bader_charge_e": -0.93}], "from_the_chosen_site_Å": 1.74, "film's_change": {"furthest_move": "O by 1.70 Å", "move_over_0.5_Å": "5 O, 2 Ga, 2 In and 3 Zn", "bonds_broken": "3 In–O, 1 Ga–O and 2 Zn–O", "bonds_made": "2 In–O, 2 Ga–O and 1 Zn–O"}, "atoms_within_3.5_Å_xyz": "O 0.28 -0.56 0.45; N -0.28 0.56 -0.45; Ga -1.98 -0.13 -0.04; Ga 0.44 2.06 0.51; Ga 1.33 -1.82 -0.44; Zn -0.24 -0.05 -2.41; O -1.74 -1.67 -1.07; O 1.42 -1.13 -2.12; O -0.32 1.82 2.24; O 2.30 2.12 0.42; O -2.71 -0.01 1.66; O 2.98 -1.39 0.36", "its_own_atoms'_wavenumbers_cm⁻¹": [776, 722, 598, 488, 283, 228], "formation_energy_eV": {"r²SCAN": 5.12, "HSE06": 5.16, "DD-PBE0": 5.59, "HISS": 5.71, "HSE06, relaxed": 5.21}, "of_which_the_images'_correction_in_r²SCAN_eV": 0.1, "to_add_for_a_free_energy_eV": {"against": "1 bar of N₂ and 0.2 bar of O₂"}}, {"charge": "0", "starting_structures": "8, of which 1 shared their charge with a band, or had no bond to hold it", "its_anions": [{"atom": "N", "its_metals_(and_how_many_O_each_has)": "Ga at 1.91 Å (4 O), Ga at 1.91 Å (3 O), Zn at 2.07 Å (4 O)", "Bader_charge_e": -1.14, "spin": 0.79}], "atoms_with_at_least_0.1_of_the_hole's_spin": [{"atom": "N", "its_metals_(and_how_many_O_each_has)": "Ga at 1.91 Å (4 O), Ga at 1.91 Å (3 O), Zn at 2.07 Å (4 O)", "Bader_charge_e": -1.14, "spin": 0.79, "is_the_defect's_own_atom": true}], "from_the_chosen_site_Å": 0.11, "film's_change": {"furthest_move": "O by 0.12 Å"}, "atoms_within_3.5_Å_xyz": "N 0.00 0.00 0.00; Ga -0.83 -1.65 0.50; Ga 1.34 0.58 1.23; Zn -0.84 1.89 -0.13; O -1.62 1.53 1.64; O 1.06 2.41 0.96; O 0.58 0.23 2.93; O 0.76 -2.64 1.33; O -2.80 -1.32 -0.27; O -1.76 -1.45 2.16; O -2.09 1.81 -1.70; Ga -1.33 0.17 3.04; O -0.85 -3.15 -0.67; O 2.72 0.24 -1.91; O 3.17 0.52 1.02; O -1.56 -1.43 -2.67; Zn 0.30 -2.54 -2.31; O 2.03 -2.49 -1.30", "formation_energy_eV": {"r²SCAN": 4.44, "HSE06": 4.53, "DD-PBE0": 4.53, "HISS": 4.59, "HSE06, relaxed": 4.55}}, {"charge": "−1", "starting_structures": "25", "it_is": "a nitride ion", "its_anions": [{"atom": "N", "its_metals_(and_how_many_O_each_has)": "Ga at 1.89 Å (4 O), Ga at 1.89 Å (3 O), Zn at 1.98 Å (3 O), Zn at 2.00 Å (3 O)", "Bader_charge_e": -1.57}], "from_the_chosen_site_Å": 0.23, "film's_change": {"furthest_move": "Zn by 1.34 Å", "move_over_0.5_Å": "1 Zn", "bonds_broken": "3 Zn–O", "bonds_made": "1 Ga–O"}, "atoms_within_3.5_Å_xyz": "N 0.00 0.00 0.00; Ga -0.94 -1.45 0.77; Ga 1.20 0.71 1.28; Zn 0.40 -1.06 -1.63; Zn -0.95 1.76 -0.02; O 0.85 2.56 1.01; O 0.65 -2.46 1.56; O -1.75 1.78 1.80; O 0.44 0.45 3.03; O -1.63 -1.05 -2.44; O -1.01 -2.93 -0.38; O 2.01 -2.16 -1.12; O -2.99 -1.08 -0.10; O -1.93 -1.22 2.37; O -2.19 2.02 -1.52; O 3.04 0.78 1.17; O 2.77 0.40 -1.85", "its_own_atoms'_wavenumbers_cm⁻¹": [713, 564, 513], "highest_filled_Kohn–Sham_level,_where_it's_over_the_valence_edge_and_lies_at_the_defect,_from_the_conduction_edge_eV": {"r²SCAN": -0.96, "HSE06": -1.97, "DD-PBE0": -2.89, "HISS": -2.78, "HSE06, relaxed": -2.1}, "formation_energy_eV": {"r²SCAN": 3.96, "HSE06": 3.69, "DD-PBE0": 3.3, "HISS": 3.42, "HSE06, relaxed": 3.65}, "of_which_the_images'_correction_in_r²SCAN_eV": 0.12, "to_add_for_a_free_energy_eV": {"against": "1 bar of N₂ and 0.2 bar of O₂", "100 °C": -0.04}}], "between_the_charges'_forms_in_r²SCAN_Å": {"+1 and 0": 1.8, "+1 and −1": 1.7, "0 and −1": 0.3}, "levels_from_the_conduction_edge_eV": {"(+1/−1)": {"r²SCAN": -0.58, "HSE06": -0.74, "DD-PBE0": -1.15, "HISS": -1.14, "HSE06, relaxed": -0.78}, "(+1/0)": {"r²SCAN": -0.69, "HSE06": -0.63, "DD-PBE0": -1.06, "HISS": -1.12, "HSE06, relaxed": -0.67}, "(0/−1)": {"r²SCAN": -0.47, "HSE06": -0.84, "DD-PBE0": -1.23, "HISS": -1.16, "HSE06, relaxed": -0.89}}, "those_levels_over_the_valence_edge_eV": {"(+1/−1)": {"r²SCAN": 0.68, "HSE06": 1.65, "DD-PBE0": 2.18, "HISS": 2.13, "HSE06, relaxed": 1.62}, "(+1/0)": {"r²SCAN": 0.57, "HSE06": 1.75, "DD-PBE0": 2.27, "HISS": 2.15, "HSE06, relaxed": 1.73}, "(0/−1)": {"r²SCAN": 0.78, "HSE06": 1.54, "DD-PBE0": 2.1, "HISS": 2.11, "HSE06, relaxed": 1.51}}, "correlation_energy_U,_the_second_electron's_level_less_the_first's_eV": {"r²SCAN": 0.21, "HSE06": -0.2, "DD-PBE0": -0.17, "HISS": -0.04, "HSE06, relaxed": -0.23}, "stablest_of_these_charges_at_the_conduction_edge,_before_any_hop": {"r²SCAN": "−1", "HSE06": "−1", "DD-PBE0": "−1", "HISS": "−1", "HSE06, relaxed": "−1"}, "those_methods_agree_on_it": true, "formation_energy_of_this_site's_bare_vacancy,_before_any_settling_elsewhere,_by_charge_eV": {"+2": {"r²SCAN": 3.31, "HSE06": 3.54, "DD-PBE0": 4.37, "HISS": 4.5, "HSE06, relaxed": 3.66}, "0": {"r²SCAN": 3.51, "HSE06": 3.39, "DD-PBE0": 3.44, "HISS": 3.73, "HSE06, relaxed": 3.4}}, "energy_of_filling_it_from_½N₂,_with_electrons_at_the_conduction_edge_eV": {"from charge 0 to −1": {"r²SCAN": 0.45, "HSE06": 0.3, "DD-PBE0": -0.14, "HISS": -0.31, "HSE06, relaxed": 0.25}, "from charge +2 to −1": {"r²SCAN": 0.66, "HSE06": 0.15, "DD-PBE0": -1.08, "HISS": -1.08, "HSE06, relaxed": 0.0}}, "notes": ["At charge +1, the film doesn't go back once the defect is undone, but in r²SCAN stays 0.21 eV over where it began."], "note_on_the_runs": "A run of rough relaxations has up to four, with the time of all and the steps of the longest.", "run_times": ["rough r²SCAN relaxations of a search, in our DFT code, 43 runs (168 atoms): 67 to 3,304 s each on 4 vCPUs (AMD EPYC, Intel Xeon).", "relaxations with a learned potential, and not DFT, 2 runs (168 atoms): 4 to 6 s each on one shared H100.", "r²SCAN relaxation and single point, in our DFT code, 6 runs (168 atoms): 159 to 875 s each on 8 vCPUs (AMD EPYC, Intel Xeon).", "single points in HSE06, DD-PBE0, HISS, with the search for lower states, in our DFT code, 3 runs (168 atoms): 56 to 90 s each on one H100.", "HSE06 relaxation and single point, in our DFT code, 3 runs (168 atoms): 24 to 76 s each on one H100.", "r²SCAN force constants by finite differences, in our DFT code, 3 runs (168 atoms): 225 to 835 s each on 8 vCPUs (AMD EPYC, Intel Xeon).", "the molecule N₂ in each method, with its modes, in our DFT code (2 atoms): 578 s on 8 vCPUs (Intel Xeon).", "the molecule O₂ in each method, in our DFT code (2 atoms): 231 s on 8 vCPUs (AMD EPYC).", "single points in HSE06, DD-PBE0, HISS, with the search for lower states, in our DFT code (168 atoms): 38 s on one H200.", "HSE06 relaxation and single point, in our DFT code (168 atoms): 26 s on one H200.", "single points in r²SCAN, HSE06, DD-PBE0, HISS, with the search for lower states, in our DFT code (168 atoms): 125 s on one H200.", "single points in HSE06, with the search for lower states, in our DFT code (168 atoms): 37 s on one H200."]}